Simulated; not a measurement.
{"formula": "Hf3CuC", "space_group": "Cmcm", "property": "electric field gradients and quadrupole couplings", "method": {"name": "r²SCAN", "program": "dft", "known_error": "In our tests on 74 crystals, 83 quadrupole couplings of various elements lay typically 10% from the measured ones, and within 25% four times in five, though small ones can be far off."}, "notes": ["The gradients are for atoms at rest. Vzz is the tensor's principal value of largest size. A coupling is the size of eQVzz/h, for the isotope's tabulated quadrupole moment Q (Stone, IAEA, INDC(NDS)-0833, 2021). A site's number counts its element's sites in the structure's order.", "Spin–orbit coupling is left out, which can move the gradients at and beside Hf. In our tests it moved some heavy elements' by next to nothing, and Bi's in Bi₂Se₃ by over half."], "caution": "Some of these results are doubtful; see the notes after them.", "values": {"sites": {"Hf1": {"Vzz_1e21_V_per_m2": -25.0, "asymmetry": 0.5, "isotope": "177Hf", "quadrupole_coupling_size_MHz": 2036, "highest_NQR_line_MHz": 425}, "Hf2": {"Vzz_1e21_V_per_m2": 14.3, "asymmetry": 0.41, "isotope": "177Hf", "quadrupole_coupling_size_MHz": 1168, "highest_NQR_line_MHz": 246}, "Cu": {"Vzz_1e21_V_per_m2": -3.82, "asymmetry": 0.92, "Vzz_axis": "along c", "isotope": "63Cu", "quadrupole_coupling_size_MHz": 20.3, "highest_NQR_line_MHz": 11.5}, "C": {"Vzz_1e21_V_per_m2": 0.37, "asymmetry": 0.26}}}, "structure": {"cell": {"a": 3.318, "b": 11.212, "c": 8.814}, "sites": [["Hf", "4c", 0, 0.0603, 0.25], ["Hf", "8f", 0, 0.3705, 0.059], ["Cu", "4c", 0, 0.7504, 0.25], ["C", "4a", 0, 0, 0]], "relaxed_in": "r²SCAN", "starting_structure": "a calculated one from the Alexandria database"}, "ground_state": {"method": "r²SCAN", "program": "dft", "energy_above_hull_meV_per_atom": 0, "magnetic_order": "none"}, "notes_on_the_results": {"notes": ["By Löwdin's projections, Cu's d orbitals hold 9.60 electrons, and dxy + dx²−y² − (dxz + dyz)/2 − dz² is +0.01, with z along the axis of Vzz. These counts move charge from anions to cations, so they compare only between sites with like neighbours, and to about 0.03 electron. A positive imbalance makes Vzz more positive, but uneven p orbitals, which aren't counted, often outweigh it.", "At Hf1, Hf2 and C, a coarser mesh of k-points may change the gradient by up to a quarter, or by 0.04 × 10²¹ V/m² where it is small.", "Where the asymmetry is near 1, Vzz's sign and axis say little."]}, "run_times": {"this_property": ["r²SCAN single point with electric field gradients, 2 runs (10 atoms): 21 s (1,176 k-points) and 34 s (2,430 k-points) on 16 vCPUs (AMD EPYC).", "r²SCAN single point (10 atoms, 600 k-points): 57 s on 4 vCPUs (AMD EPYC).", "Together these used 18 vCPU-minutes."]}}